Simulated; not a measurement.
{"formula": "Tb2S3", "space_group": "Pnma", "property": "point defect", "of": {"defect": "F on S's site", "site": ["S", "4c", 0.2724, 0.25, 0.1961]}, "method": {"name": "HSE06 supercell at one k-point, with the atoms held where r²SCAN left them after a search in PBEsol, and corrected for its size", "program": "VASP 6.6.1, with our DFT code for the band gap and the permittivities, and pydefect 0.10.1 for the correction"}, "notes": ["Charges from +1 to −1 were calculated, in a supercell of 60 atoms whose images lie 10.5 Å apart. There, at one mean-value k-point, away from Γ, VASP relaxed twelve defect structures with PBEsol, and then, with r²SCAN, the best at each charge that the defect held. A relaxation stops, often at its first step in the second functional, once it is predicted to gain under 4 meV more in the first or 8 meV in the second, and that gain is counted. One that runs out of steps may have up to 50 meV left. The size correction (after Kumagai and Oba) uses a static permittivity of 16.9 to 18.4 by axis. Of three sites it is on the one that is lowest at a charge of +1, by 0.12 and 0.67 eV in PBEsol. Its other charges were started only there, and on another site its levels may differ.", "Only the nearest neighbours are listed, so longer bonds may be left out.", "A shallow level's depth isn't the hybrid's own, since the model takes its mass and permittivity from the study in r²SCAN.", "The remaining notes are on the crystal's structure and ground state.", "Tb is calculated as trivalent, with its 4f electrons held in the core, so their moment and levels are left out. Its PAW file is pslibrary's, regenerated with an added f projector that was set by agreement with VASP."], "caution": "Some of these results are doubtful; see the notes after them.", "values": {"host_band_gap_eV": 1.32, "stable_charges": [1, 0], "transition_levels": [{"charges": "+1/0", "above_valence_band_eV": 1.3, "below_conduction_band_eV": 0.02, "kind": "shallow donor"}]}, "structure": {"cell": {"a": 10.676, "b": 3.886, "c": 10.503}, "sites": [["Tb", "4c", 0.01, 0.25, 0.1866], ["Tb", "4c", 0.1919, 0.25, 0.504], ["S", "4c", 0.1193, 0.25, 0.9444], ["S", "4c", 0.2724, 0.25, 0.1961], ["S", "4c", 0.454, 0.25, 0.8731]], "relaxed_in": "r²SCAN", "starting_structure": "a calculated one from the Materials Project"}, "ground_state": {"method": "r²SCAN", "program": "our DFT code", "energy_above_hull_meV_per_atom": 0, "magnetic_order_without_4f_moments": "none"}, "notes_on_the_results": {"notes": ["VASP then ran HSE06 on two of the defect's structures and on the perfect cell, with the atoms held. Those are the states that were stable in r²SCAN or might become so, and the hybrid hasn't tested any other charge. The valence-band top is the perfect cell's highest level, moved by r²SCAN's step from its k-point to the true top, and the gap of 1.3 eV is HSE06's by our DFT code. The 4f electrons of Tb are held in the core, so any band edge, level or trapping that they would bring is left out.", "As the Fermi level rises through the gap, the defect's charge goes from +1 to 0. (+1/0) is shallow: no deeper state of its electron was found, and a hydrogen-like model with a calculated band mass of 0.45 free-electron masses binds it by roughly 0.02 eV. No negative state was found to be stable in the gap.", "Counting from the valence-band top, the study from r²SCAN's energies, in the same gap, has (+1/0) shallow, about 0.02 eV from the conduction-band bottom by a hydrogen-like model.", "At a charge of +1, it has 3 Tb at 2.42 to 2.47 Å and 1 S at 2.96 Å, where S had 5 Tb at 2.80 to 3.35 Å and 1 S at 3.11 Å (of which 2 Tb are now 3.79 to 4.22 Å away), and lies 0.8 Å off the site.", "In HSE06 some of the charge is in a band at a charge of 0, so that state is left out.", "At a charge of −1 the extra electrons spread widely from each of the search's usual starting structures that settled in PBEsol, whose conduction band lies too low. So four distorted starting structures were relaxed again at a k-point where that band lies 0.85 eV higher. None gave a settled structure with those electrons localised in the gap. A DX centre isn't ruled out.", "These further numbers aren't settled. A state at a charge of 0 isn't counted, since some of the charge is in a band. If it is counted, then by HSE06's own states, at +1 and 0, (+1/0) lies 0.28 eV inside the conduction band. The energy of so spread an electron depends on the cell. At its one k-point, the perfect crystal's lowest empty level lies 0.44 eV above the conduction-band bottom, and the electron gains up to 0.10 eV by exchange with itself.", "The remaining notes are on the crystal's structure and ground state.", "At its size, the gap in r²SCAN is typically 20 to 40% too narrow, by our tests, and can be under half the real one."], "on_the_method": {"known_error": "Twenty donors' levels were 0.13 eV from measured ones on average, but the eight deeper than 0.1 eV were 0.3 off and the worst 1.2."}}, "run_times": {"this_property": ["Our DFT code, r²SCAN single point (20 atoms, 24 k-points): 10 s on 4 vCPUs (AMD EPYC).", "Our DFT code, HSE06 single point (20 atoms, 32 k-points): 84 s on 32 vCPUs (AMD EPYC).", "Our DFT code, r²SCAN single point with band energies (20 atoms, 48 k-points, bands at 4 k-points): 20 s on 4 vCPUs (AMD EPYC).", "Our DFT code, r²SCAN DFPT Γ-point phonons, permittivity and Born charges with their ground state (20 atoms, 72 k-points, 432-point k-mesh for the field's response in a reduced basis): 13 min on 16 vCPUs (AMD EPYC).", "pydefect, finite-size charge corrections, 12 runs: 2 to 3 s each on 4 vCPUs, summing to 34 s.", "Its runs, timed or not, include those on the perfect crystal, and the semilocal search for the defect's structures."]}}